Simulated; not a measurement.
{"formula": "YScCr2O8", "space_group": "F222", "property": "effective masses", "method": {"name": "r²SCAN+U without spin–orbit coupling or phonons, as the bare bands' conductivity masses, averaged over each edge's carriers at 300 K", "program": "The DFT code and BoltzTraP2 26.3.1"}, "notes": ["A carrier's mass is the harmonic mean over directions.", "The distance to the next band is the least at one k-point, among the states within 0.1 eV of the edge.", "A density-of-states mass is that of one band with both spins which would hold as many carriers.", "The moments are held in their order, which a real crystal may have lost at 300 K. Another order, even of nearly the same energy, can halve or double a heavy mass.", "These masses can depend strongly on the U, and with the same U two codes differed by a quarter in one of our tests. Real carriers in such a crystal may hop as small polarons, which are left out.", "Coordinates of k are in the reciprocal axes of the conventional cell.", "The remaining notes are on the crystal's structure and ground state.", "r²SCAN+U can choose the wrong magnetic order, or give one to a crystal that really has none.", "With a U, an order of the d orbitals can distort a crystal far more than it really does."], "caution": "Some of these results are doubtful; see the notes after them.", "structure": {"cell": {"a": 6.14, "b": 9.797, "c": 9.885}, "sites": [["Y", "4a", 0, 0, 0], ["Sc", "4d", 0.25, 0.25, 0.75], ["Cr", "4b", 0, 0, 0.5], ["Cr", "4c", 0.25, 0.25, 0.25], ["O", "16k", 0.0681, 0.1561, 0.1625], ["O", "16k", 0.1722, 0.0942, 0.5969]], "relaxed_in": "r²SCAN+U (U = 1 eV on Cr)", "starting_structure": "a calculated one from the Alexandria database"}, "values": {"electron_mass_mₑ": 3.9, "electron_masses_by_direction_mₑ": {"along a": 2.4, "along b": 5.6, "along c": 6.0}, "electron_density_of_states_mass_mₑ": 5.4, "effective_density_of_conduction_states_at_300_K_per_cm3": 3.2e+20, "conduction_bottom_at": "near k = (0, 0.37, 0)", "distance_to_the_next_conduction_band_of_its_spin_eV": 0.32, "distance_to_the_conduction_bottom_of_the_other_spin_eV": 0.61, "hole_mass_mₑ": 4.2, "hole_masses_by_direction_mₑ": {"along a": 2.3, "along b": 5.9, "along c": 8.5}, "hole_density_of_states_mass_mₑ": 4.0, "effective_density_of_valence_states_at_300_K_per_cm3": 2e+20, "valence_top_at": "near k = (0.44, 1, 0)", "distance_to_the_next_valence_band_of_its_spin_eV": 0.02, "distance_to_the_valence_top_of_the_other_spin_eV": 2.07}, "ground_state": {"method": "r²SCAN+U", "program": "dft", "energy_above_hull_meV_per_atom": 64, "magnetic_order": "ferromagnetic"}, "notes_on_the_results": {"notes": ["HSE06 puts the conduction bottom at Γ, so the electrons' masses may differ from these.", "The gap of these bands, 0.29 eV, is well under HSE06's, 1.77, but HSE06 can overstate the gaps of such compounds, so either may be the nearer.", "The real crystal may be a metal, without these band edges.", "The remaining notes are on the crystal's structure and ground state.", "The crystal's structure is within 0.1 Å of space group I-4m2.", "The crystal's relaxation began in space group I-4m2 with 12 atoms in the primitive cell, and didn't keep that symmetry.", "In our tests on oxides of tetravalent or pentavalent Cr, so narrow a gap in r²SCAN with a U was typically a quarter of HSE06's. So it may be several times too narrow, though the only one that we could set against measurement was too wide."], "on_the_method": {"known_error": "We have no test on magnets or on bands as narrow as its electrons' and holes', whose masses depend strongly on the functional and the U, and whose real carriers often hop as small polarons."}}, "run_times": {"this_property": ["r²SCAN+U single point with band energies, 5 runs (12 atoms, 256 k-points, spin-polarised): from 16 s (bands at 64 k-points) to 43 s (bands at 320 k-points) on 16 vCPUs (AMD EPYC), summing to 2.6 min.", "r²SCAN+U single point with band energies (12 atoms, 256 k-points, bands at 2 k-points, spin-polarised): 35 s on 4 vCPUs (AMD EPYC).", "BoltzTraP2, band interpolation and Boltzmann transport (12 atoms, 4 bands, 468 irreducible k-points): 6 s on 4 vCPUs (AMD EPYC).", "Together these used 45 vCPU-minutes."]}}